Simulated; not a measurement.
{"title": "HF breaking the Si–C back bond of (*C)₂SiF₂, with H₂O as the proton's relay, on 4H-SiC(0001), with one H on each top Si atom (after 1 HF)", "sort": "cleavage of a back bond", "process": "chemical etching, by neutral molecules or atoms in a vacuum, with no ions, light or solvent", "equation": "(*C)₂SiF₂ + HF(g) + H₂O(g) → (*C)SiF₃ + *CH + H₂O(g)", "notation": "A star marks an atom that is bound to the rest of the solid, a dot a dangling bond, and (g) one molecule or atom in the gas.", "surface": "4H-SiC(0001), with one H on each top Si atom. On the reacting Si atom, F took the place of H. The surface had already been through (*C)₃SiF + HF(g) → (*C)₂SiF₂ + *CH. Each earlier step gave the lowest such product that a search found, whatever its barrier.", "molecules": ["HF, hydrogen fluoride", "H₂O, water"], "series": [{"series": "A molecule breaks one of a surface atom's bonds (the etchant: HF; the surface: 4H-SiC(0001), with one H on each top Si atom; the site: 1; the bond: to *C (a back bond); the atom's end groups: F₂; the atom's bonds to the solid: 2; the earlier steps: 1 × HF)", "what_changes": "the proton's relay", "here": "H₂O"}, {"series": "A molecule breaks one of a surface atom's bonds (the etchant: HF; the proton's relay: H₂O; the atom's end groups: F₂; the atom's bonds to the solid: 2; the earlier steps: 1 × HF; the kind of bond: one to the solid)", "what_changes": "the surface and its site, and where an atom has unlike bonds the one that breaks", "here": "4H-SiC(0001), with one H on each top Si atom; site 1; (*C)₂SiF₂; bond to *C (a back bond)"}, {"series": "A molecule breaks one of a surface atom's bonds (the etchant: HF; the proton's relay: H₂O; the surface: 4H-SiC(0001), with one H on each top Si atom; the site: 1; the atom's end groups at first: F; the kind of bond: one to the solid; the earlier steps' gas: HF)", "what_changes": "the number of earlier steps on that atom", "here": "1, (*C)₂SiF₂, bond to *C (a back bond)"}], "method": {"slab": "The slab was cut from the bulk crystal, with 4 bilayers and an H-capped back. The lowest bilayer and its H are held. For this record DFT relaxed all but the 36 held atoms of the slab's 122 (Si₄₈C₄₈H₂₄F₂), in a periodic cell of 10.65 by 10.65 Å at 120° (0.98 nm²) that is 27.5 Å high. The cell's sides and the held atoms' places were set beforehand, with our DFT code, another plane-wave PAW code.", "dft": "Plane-wave PAW DFT in VASP 6.6.1, with a cutoff of 500 eV, the Γ point alone, Gaussian smearing of 0.01 eV and a dipole correction. Each gas is one molecule in a box, at the same cutoff. The PAW datasets are VASP's C_GW_new, F_GW_new, H_GW, O_GW_new and Si, whose projectors are applied in real space on slabs. Structures were converged on r²SCAN+rVV10's own forces, to 0.03 eV/Å unless a doubt says otherwise, by our optimiser, in which a learned potential only chooses the next point. Each energy is then a single point from a fresh start, with its total moment held at a whole number. Where a closed shell on a slab had orbitals that polarise easily, or a narrow gap, a start with opposed moments was tried too, and a triplet if that won, if the gap was narrow or, in r²SCAN+rVV10, if one atom had filled and empty levels close together. A molecule with a small gap was tried at other total moments. Other methods began from r²SCAN+rVV10's moments, and on a slab kept an open shell's total. The lowest state is given, and that search can miss a lower one. The values in HSE06-D3(BJ), rev-vdW-DF2 and RPBE are such single points on r²SCAN+rVV10's structures, and not those methods' own minima or saddles. RPBE has no dispersion term, so can put a state that dispersion binds, as it does a large adsorbed molecule, far too high. Short launches in RPBE start each run, seed its spins, and print the charges of r²SCAN+rVV10's orbitals, which they then hold still. Their energies and forces, of which VASP can warn, aren't used. HSE06's exact exchange is on VASP's coarser grid (PRECFOCK = Fast), which by an estimate puts about 1% of such cases off by 0.02 to 0.05 eV, or over 10% of a small value.", "search": "Paths were searched with the potential PET-MAD (PET-MAD-S 1.6, learned from r²SCAN without spin), with D3(BJ) added. From 2 choices of reacting atoms it relaxed 152 poses with the bonds half made, tried to climb from 2 of them to saddles, and drove the bonds from 42 other starts, and found 6 paths, repeats included. 5 of the lowest paths were then tried in DFT. The record gives one that runs downhill from the gas if there is one, and otherwise the lowest, preferring those without side reactions. Each saddle has a negative curvature in DFT, and was followed down on both sides. A lower path, or another reaction altogether, may exist. Any barrier between the gas and the path's start wasn't searched for in DFT. Beside those counts, a second search from 22 new starts, with another learned potential, offered DFT two further paths. The lowest product was also sought by a second search, from new starts.", "zero_point_terms": "They are harmonic, from the vibrations of 13 atoms at and around the reacting bonds, with all the others held. DFT's are from central differences of 0.03 Å, which soften the turning of an X–H, so that a free H₂'s or HF's reads up to about 200i cm⁻¹. "}, "known_errors": ["Where 17 saddles from the same search were set against experiments, mostly for small molecules on silicon and metals, r²SCAN+rVV10's energy from the gas was off by 0.38 eV on average (70% of their mean size), and too low in 16. Against seven measured activation energies of eliminations from silanes, halodisilanes and germanes in the gas, r²SCAN+rVV10 with zero-point terms was off by 0.18 eV on average (8%), and missed our mark on the changes between like reactions (0.28 eV off, or about 100% of their mean size). On those molecules ωB97M-V (7%) and CCSD(T) (5%) met our marks. The highest step of one atom's removal didn't predict the measured activation energies of eight whole etches of Si and SiO₂, and missed our mark. Three of those, all by halogens or their atoms, had a stage for which no path to a stable product was found, and the other five were off by 0.8 eV on average (about 80%). These checks, and any counts of repeated searches, are from calculations in our DFT code, another code. The quickest 26 of 28 steps that were searched afresh in both codes had the same sort of outcome, though in one a search found only a part of the path. Their r²SCAN+rVV10 barriers and other energies differed by a mean 0.018 eV (under 2%), and by at most 0.05 eV but for two reaction energies (0.13 and 0.28 eV), whose searches probably found different products. The other 2 weren't compared.", "In a random 44 steps with a whole barrier, a harder search from another seed moved that by a mean 0.04 eV (3%), and lowered no highest saddle by over 0.05 eV, but in two it found only a barrier 0.3 or 0.5 eV (5 or 48%) higher. Of eight with a partial or stray path, it lowered one by 1.05 eV (75% of those barriers' mean). Of 11 with no barrier, it gave a saddle in one. ", "Energies are electronic ones, extrapolated to no smearing, with no zero-point, thermal or entropy terms and no spin–orbit coupling. They hold for this slab and coverage, and the slab's size wasn't varied for this case.", "A surface that earlier steps prepared may not be in its lowest form. ", "An earlier step can leave the site far uphill, by up to 4 eV on diamond and SiC and about 1 eV on H-ended (110) faces of Si and Ge. The next step can relieve that strain, which may then be half or more of its reaction energy."], "doubts": ["Some of these results are doubtful; see the notes after them."], "reacting_bonds": {"mechanism_searched": "The reacting Si atom gains F, and the C atom from which it parts gains H. The proton goes by way of H₂O, which takes it and gives up one of its own.", "site_and_mechanism": "by a relay", "bonds_to_form": ["Si85–F123", "O125–H124", "C82–H126"], "bonds_to_break": ["F123–H124", "O125–H126", "Si85–C82"]}, "outcome": "Two saddles were found on the path.", "values": [{"quantity": "barrier", "definition": "The energy of saddle 1 less that of the path's start. It's the path's largest rise from a minimum to a later saddle.", "eV": {"r²SCAN+rVV10": 2.28, "HSE06-D3(BJ)": 2.57, "rev-vdW-DF2": 2.32, "RPBE": 3.02}, "agreement": "The slab's 3 methods with dispersion span 0.29 eV, or 13% of r²SCAN+rVV10's value.", "zero_point_term_to_add_eV": {"r²SCAN+rVV10": -0.05}}, {"quantity": "saddle's energy from the gas", "definition": "The energy of saddle 1 less that of the reactants apart. It's negative where the saddle lies below the gas's level.", "eV": {"r²SCAN+rVV10": 1.53, "HSE06-D3(BJ)": 1.86, "rev-vdW-DF2": 1.62, "RPBE": 2.69}, "agreement": "The slab's 3 methods with dispersion agree on the sign, and span 0.33 eV, or 22% of r²SCAN+rVV10's value. RPBE, without dispersion, has the same sign as r²SCAN+rVV10.", "zero_point_term_to_add_eV": {"r²SCAN+rVV10": 0.09}}, {"quantity": "reverse barrier", "definition": "The energy of saddle 1 less that of the path's end. It's the largest such rise on the way back from the path's end.", "eV": {"r²SCAN+rVV10": 2.41, "HSE06-D3(BJ)": 2.49, "rev-vdW-DF2": 2.31, "RPBE": 2.92}, "agreement": "The slab's 3 methods with dispersion span 0.18 eV, or 7% of r²SCAN+rVV10's value.", "zero_point_term_to_add_eV": {"r²SCAN+rVV10": -0.1}}, {"quantity": "adsorption energy", "definition": "The energy of the path's start less that of the reactants apart. It's negative where the gas binds, before it reacts. Only places near the reacting sites were searched.", "eV": {"r²SCAN+rVV10": -0.76, "HSE06-D3(BJ)": -0.71, "rev-vdW-DF2": -0.7, "RPBE": -0.33}, "agreement": "The slab's 3 methods with dispersion agree on the sign, and span 0.06 eV, or 8% of r²SCAN+rVV10's value. RPBE, without dispersion, has the same sign as r²SCAN+rVV10.", "zero_point_term_to_add_eV": {"r²SCAN+rVV10": 0.14}}, {"quantity": "reaction energy", "definition": "The energy of the products apart less that of the reactants apart. It's negative where the step releases energy. The surface after was relaxed from this path's end, and may not be in its lowest form.", "eV": {"r²SCAN+rVV10": -0.73, "HSE06-D3(BJ)": -0.49, "rev-vdW-DF2": -0.56, "RPBE": -0.27}, "agreement": "The slab's 3 methods with dispersion agree on the sign, and span 0.24 eV, or 33% of r²SCAN+rVV10's value. RPBE, without dispersion, has the same sign as r²SCAN+rVV10.", "zero_point_term_to_add_eV": {"r²SCAN+rVV10": 0.15}}, {"quantity": "reaction energy to the lowest product found", "definition": "The same equation's energy, to the lowest product of a separate search over sites and conformers, which a learned potential proposed and DFT relaxed. No path to that product was calculated. This case's series take this value. Its route or site: by a relay. In it C82 is bonded to H126, Si96, Si94 and Si70; Si85 is bonded to F121, F123, F120 and C83; F123 is bonded to Si85; H126 is bonded to C82.", "eV": {"r²SCAN+rVV10": -0.97, "HSE06-D3(BJ)": -0.77, "rev-vdW-DF2": -0.75, "RPBE": -0.5}, "agreement": "The slab's 3 methods with dispersion agree on the sign, and span 0.22 eV, or 23% of r²SCAN+rVV10's value. RPBE, without dispersion, has the same sign as r²SCAN+rVV10."}, {"quantity": "reaction energy before anything leaves", "definition": "The energy of the path's end less that of the reactants apart. In r²SCAN+rVV10 the path's end lies 0.25 eV above the lowest adsorbed product found.", "eV": {"r²SCAN+rVV10": -0.88, "HSE06-D3(BJ)": -0.63, "rev-vdW-DF2": -0.69, "RPBE": -0.23}, "agreement": "The slab's 3 methods with dispersion agree on the sign, and span 0.25 eV, or 28% of r²SCAN+rVV10's value. RPBE, without dispersion, has the same sign as r²SCAN+rVV10.", "zero_point_term_to_add_eV": {"r²SCAN+rVV10": 0.19}}, {"quantity": "desorption energy of what leaves", "definition": "The energy of the products apart less that of the path's end. It includes the surface's relaxation afterwards, and no barrier to it was searched for. In r²SCAN+rVV10 its surface after the step lies 0.24 eV above the lowest product found, so a better way to the gas may need up to that much less. In r²SCAN+rVV10 the path's end lies 0.25 eV above the lowest adsorbed product found.", "eV": {"r²SCAN+rVV10": 0.15, "HSE06-D3(BJ)": 0.14, "rev-vdW-DF2": 0.13, "RPBE": -0.04}, "agreement": "The slab's 3 methods with dispersion agree on the sign, and span 0.02 eV, or 13% of r²SCAN+rVV10's value. RPBE, without dispersion, has the opposite sign to r²SCAN+rVV10.", "zero_point_term_to_add_eV": {"r²SCAN+rVV10": -0.04}}, {"quantity": "reaction energy to the lowest adsorbed product found", "definition": "The energy of a lower form of the path's end less that of the reactants apart. DFT had met it in this case's searches, and relaxed it again, but no path to it is given. The atoms that are to leave lie up to 1.9 Å from their places at the path's end, and the others up to 1.7 Å. No bond's length differs by over 15%.", "eV": {"r²SCAN+rVV10": -1.13, "HSE06-D3(BJ)": -0.94, "rev-vdW-DF2": -0.9, "RPBE": -0.48}, "agreement": "The slab's 3 methods with dispersion agree on the sign, and span 0.23 eV, or 20% of r²SCAN+rVV10's value. RPBE, without dispersion, has the same sign as r²SCAN+rVV10.", "zero_point_term_to_add_eV": {"r²SCAN+rVV10": 0.18}}, {"quantity": "desorption energy from the lowest adsorbed product found", "definition": "The energy of the products apart less that of this adsorbed product. It includes the surface's relaxation afterwards, and no barrier to it was searched for. Here the surface was relaxed from this product, and in r²SCAN+rVV10 lies 0.24 eV below the path's own surface after the step.", "eV": {"r²SCAN+rVV10": 0.16, "HSE06-D3(BJ)": 0.16, "rev-vdW-DF2": 0.15, "RPBE": -0.02}, "agreement": "The slab's 3 methods with dispersion agree on the sign, and span 0.01 eV, or 6% of r²SCAN+rVV10's value.", "zero_point_term_to_add_eV": {"r²SCAN+rVV10": -0.03}}], "rate_constants": {"about": "log₁₀ of rates in s⁻¹ over one saddle at one site, by harmonic transition-state theory. Each takes its method's energies, and r²SCAN+rVV10's quantum vibrations of the atoms that the zero-point terms cover, with those under 50 cm⁻¹ raised to that. The spread is that of the methods with dispersion. It isn't the whole error, since tunnelling, other paths, anharmonic motion and the other atoms' entropy are left out. None is given where a barrier is too low for the theory, or from a molecule that the method binds by under 3kT. They haven't been checked against measurements, and aren't rates of growth or etching.", "tables": [{"of": "From the path's start over saddle 1. The molecule can desorb instead, so this doesn't rank gases by how readily they react.", "rates": [{"celsius": 25, "log10_per_second": {"r²SCAN+rVV10": -27.1, "HSE06-D3(BJ)": -31.8, "rev-vdW-DF2": -27.7, "RPBE": -39.6}, "spread_in_decades": 4.7}, {"celsius": 250, "log10_per_second": {"r²SCAN+rVV10": -11.2, "HSE06-D3(BJ)": -13.9, "rev-vdW-DF2": -11.6, "RPBE": -18.3}, "spread_in_decades": 2.7}, {"celsius": 600, "log10_per_second": {"r²SCAN+rVV10": -2.8, "HSE06-D3(BJ)": -4.4, "rev-vdW-DF2": -3.0, "RPBE": null}, "spread_in_decades": 1.6}]}, {"of": "Backwards from the path's end over saddle 1. The molecule can desorb instead, so this doesn't rank gases by how readily they react.", "rates": [{"celsius": 25, "log10_per_second": {"r²SCAN+rVV10": -28.0, "HSE06-D3(BJ)": -29.4, "rev-vdW-DF2": -26.3, "RPBE": null}, "spread_in_decades": 3.1}]}]}, "states": {"about": "All of these are r²SCAN+rVV10's, unless a key names another method. An atom's number is its place in the cell, and a bonded neighbour is any atom within about 1.3 times the sum of the covalent radii, which at a saddle can be a mere contact. Energies count from the surface before the step, with any arriving gas far away. An imaginary wavenumber is from DFT's curvature along a direction that the optimiser's model gave, so its size is roughly a lower limit. Stiff vibrations are the harmonic ones above 1300 cm⁻¹, of the atoms around the reacting bonds alone. A slab's gap and edges are those of the whole thin slab at its k-points, surface states and underside included, so they aren't the material's own. Where a molecule has no bound empty level, its LUMO is a state of its box. The dipole is the whole cell's, and is positive where its positive end is on top. Bader's charges are from VASP's smooth valence density, in basins that critic2 found, and in tests lay up to 0.23 e from those of our DFT code (about 6% of Si's, and 10% of H's). ", "in_order": [{"state": "the surface before the step", "is": "a minimum", "lengths_Å": {"Si85–C82": 1.87}, "stiff_vibrations_per_cm": [2189, 2233, 3104], "bonded_neighbours_Å": {"C82": "Si85 1.87, Si96 1.89, Si94 1.91, Si70 1.96", "Si85": "F121 1.60, F120 1.61, C82 1.87, C83 1.87, H122 1.88"}, "bader_charges_e": {"C82": -2.71, "Si85": 2.98}, "gap_eV": {"r²SCAN+rVV10": 2.78, "HSE06-D3(BJ)": 3.38}, "band_edges_from_the_vacuum_eV": {"r²SCAN+rVV10": {"highest_filled": -6.38, "lowest_empty": -3.6}, "HSE06-D3(BJ)": {"highest_filled": -6.77, "lowest_empty": -3.4}}, "dipole_e_Å": -1.17}, {"state": "the first arriving gas", "is": "a molecule of HF", "lengths_Å": {"F123–H124": 0.92}, "stiff_vibrations_per_cm": [4055], "bonded_neighbours_Å": {"F123": "H124 0.92", "H124": "F123 0.92"}, "bader_charges_e": {"F123": -0.77, "H124": 0.77}, "homo_lumo_gap_eV": {"r²SCAN+rVV10": 9.72, "HSE06-D3(BJ)": 10.73}}, {"state": "the second arriving gas", "is": "a molecule of H₂O", "lengths_Å": {"O125–H126": 0.96}, "stiff_vibrations_per_cm": [1629, 3778, 3882], "bonded_neighbours_Å": {"O125": "H126 0.96, H127 0.96", "H126": "O125 0.96"}, "bader_charges_e": {"O125": -1.25, "H126": 0.62}, "homo_lumo_gap_eV": {"r²SCAN+rVV10": 7.19, "HSE06-D3(BJ)": 7.95}}, {"state": "the path's start", "is": "a minimum", "energy_eV": -0.76, "lengths_Å": {"Si85–F123": 4.66, "O125–H124": 1.62, "C82–H126": 4.64, "F123–H124": 0.95, "O125–H126": 0.96, "Si85–C82": 1.87}, "stiff_vibrations_per_cm": [1629, 2214, 2226, 3094, 3351, 3733, 3839], "bonded_neighbours_Å": {"C82": "Si85 1.87, Si96 1.89, Si94 1.90, Si70 1.96", "Si85": "F121 1.61, F120 1.63, C83 1.86, C82 1.87, H122 1.87", "F123": "H124 0.95", "H124": "F123 0.95", "O125": "H126 0.96, H127 0.97", "H126": "O125 0.96"}, "bader_charges_e": {"C82": -2.72, "Si85": 2.98, "F123": -0.82, "H124": 0.77, "O125": -1.27, "H126": 0.65, "sum over the atoms from the gas": -0.01}, "gap_eV": {"r²SCAN+rVV10": 2.77, "HSE06-D3(BJ)": 3.38}, "dipole_e_Å": -1.28}, {"state": "saddle 1", "is": "a saddle", "energy_eV": 1.53, "lengths_Å": {"Si85–F123": 1.7, "O125–H124": 0.97, "C82–H126": 1.42, "F123–H124": 1.94, "O125–H126": 1.39, "Si85–C82": 2.06}, "angles_deg": {"H124–F123–Si85": 110, "C82–Si85–F123": 84, "F123–H124–O125": 121, "H126–O125–H124": 97, "O125–H126–C82": 171, "Si85–C82–H126": 84}, "imaginary_wavenumber_per_cm": 1134, "stiff_vibrations_per_cm": [1325, 1608, 2205, 2228, 2947, 3620, 3686], "bonded_neighbours_Å": {"C82": "Si94 1.90, Si96 1.94, Si85 2.06, Si70 2.20", "Si85": "F120 1.63, F121 1.66, F123 1.70, H122 1.84, C83 2.01, C82 2.06", "F123": "Si85 1.70", "H124": "O125 0.97", "O125": "H127 0.97, H124 0.97", "H126": "none"}, "bader_charges_e": {"C82": -2.39, "Si85": 3.02, "F123": -0.86, "H124": 0.68, "O125": -1.22, "H126": 0.39}, "gap_eV": {"r²SCAN+rVV10": 2.76, "HSE06-D3(BJ)": 3.36}, "dipole_e_Å": -0.97}, {"state": "intermediate 1", "is": "a minimum", "energy_eV": 1.23, "lengths_Å": {"Si85–F123": 1.68, "O125–H124": 0.97, "C82–H126": 1.14, "F123–H124": 2.11, "O125–H126": 2.69, "Si85–C82": 2.06}, "other_bonds_since_the_reactants": "Si94–H126 and Si96–H126 formed"}, {"state": "saddle 2", "is": "a saddle", "energy_eV": 1.27, "lengths_Å": {"Si85–F123": 1.67, "O125–H124": 0.96, "C82–H126": 1.13, "F123–H124": 2.5, "O125–H126": 2.81, "Si85–C82": 2.16}, "angles_deg": {"H124–F123–Si85": 118, "C82–Si85–F123": 83, "F123–H124–O125": 114, "H126–O125–H124": 85, "O125–H126–C82": 162, "Si85–C82–H126": 76}, "imaginary_wavenumber_per_cm": 258, "stiff_vibrations_per_cm": [1646, 2264, 2266, 2658, 2955, 3764, 3852], "bonded_neighbours_Å": {"C82": "H126 1.13, Si94 1.91, Si70 2.02, Si96 2.08, Si85 2.16", "Si85": "F120 1.62, F121 1.64, F123 1.67, H122 1.85, C83 1.97, C82 2.16", "F123": "Si85 1.67", "H124": "O125 0.96", "O125": "H124 0.96, H127 0.96", "H126": "C82 1.13, Si96 1.75"}, "bader_charges_e": {"C82": -2.1, "Si85": 3.03, "F123": -0.86, "H124": 0.63, "O125": -1.26, "H126": 0.05}, "gap_eV": {"r²SCAN+rVV10": 2.76, "HSE06-D3(BJ)": 3.36}, "dipole_e_Å": -1.3, "other_bonds_since_the_reactants": "Si96–H126 formed"}, {"state": "the path's end", "is": "a minimum", "energy_eV": -0.88, "lengths_Å": {"Si85–F123": 1.59, "O125–H124": 0.96, "C82–H126": 1.08, "F123–H124": 2.84, "O125–H126": 4.54, "Si85–C82": 3.29}, "stiff_vibrations_per_cm": [1637, 2234, 2242, 3122, 3236, 3772, 3869], "bonded_neighbours_Å": {"C82": "H126 1.08, Si94 1.86, Si96 1.86, Si70 1.86", "Si85": "F121 1.58, F120 1.59, F123 1.59, C83 1.91", "F123": "Si85 1.59", "H124": "O125 0.96", "O125": "H124 0.96, H127 0.96", "H126": "C82 1.08"}, "bader_charges_e": {"C82": -2.09, "Si85": 3.1, "F123": -0.86, "H124": 0.62, "O125": -1.25, "H126": 0.01}, "gap_eV": {"r²SCAN+rVV10": 2.83, "HSE06-D3(BJ)": 3.43}, "dipole_e_Å": -1.32, "other_bonds_since_the_reactants": "Si85–H122 parted"}, {"state": "the surface after the step", "is": "a minimum", "lengths_Å": {"Si85–F123": 1.59, "C82–H126": 1.08, "Si85–C82": 3.29}, "stiff_vibrations_per_cm": [2211, 2222, 3126, 3229], "bonded_neighbours_Å": {"C82": "H126 1.08, Si94 1.86, Si96 1.86, Si70 1.86", "Si85": "F121 1.58, F120 1.58, F123 1.59, C83 1.91", "F123": "Si85 1.59", "H126": "C82 1.08"}, "bader_charges_e": {"C82": -2.1, "Si85": 3.1, "F123": -0.85, "H126": 0.01}, "gap_eV": {"r²SCAN+rVV10": 2.83, "HSE06-D3(BJ)": 3.43}, "band_edges_from_the_vacuum_eV": {"r²SCAN+rVV10": {"highest_filled": -6.45, "lowest_empty": -3.62}, "HSE06-D3(BJ)": {"highest_filled": -6.86, "lowest_empty": -3.43}}, "dipole_e_Å": -1.21, "other_bonds_since_the_reactants": "Si85–H122 parted"}, {"state": "the leaving gas", "is": "a molecule of H₂O", "lengths_Å": {"O125–H124": 0.96}, "stiff_vibrations_per_cm": [1636, 3782, 3886], "bonded_neighbours_Å": {"H124": "O125 0.96", "O125": "H127 0.96, H124 0.96"}, "bader_charges_e": {"H124": 0.62, "O125": -1.23}, "homo_lumo_gap_eV": {"r²SCAN+rVV10": 7.19, "HSE06-D3(BJ)": 7.96}}]}, "structures": {"about": "Positions in Å of the reacting groups and the atoms that hold them, with the vacuum along +z. The minima and saddles are r²SCAN+rVV10's. The slab is periodic in its plane, so two bonded atoms may be printed a cell apart.", "the path's start": "Si70 7.10 3.10 12.84; C82 7.03 3.08 14.79; C83 7.03 6.14 14.80; Si85 7.41 4.61 15.79; Si94 5.19 3.00 15.29; Si96 7.97 1.53 15.32; F120 6.37 4.61 17.04; F121 8.65 4.60 16.81; H122 8.90 4.61 14.67; F123 9.60 1.77 18.76; H124 8.81 2.25 18.97; O125 7.43 3.03 19.29; H126 6.66 2.47 19.37; H127 7.18 3.71 18.65", "saddle 1": "Si70 7.09 3.07 12.87; C82 7.00 3.05 15.07; C83 7.04 6.14 14.81; Si85 7.65 4.72 16.09; Si94 5.11 3.08 15.26; Si96 8.06 1.44 15.28; F120 6.45 4.74 17.21; F121 8.59 5.86 16.84; H122 8.87 4.55 14.73; F123 8.62 3.61 16.94; H124 7.51 2.42 17.99; O125 6.60 2.21 17.71; H126 6.76 2.53 16.37; H127 6.06 2.96 18.01", "saddle 2": "Si70 7.10 3.07 12.86; C82 6.98 3.12 14.87; C83 7.04 6.17 14.82; Si85 7.64 4.79 16.08; Si94 5.12 3.07 15.28; Si96 8.06 1.38 15.26; F120 6.42 4.69 17.14; F121 8.56 5.88 16.90; H122 8.86 4.54 14.72; F123 8.56 3.61 16.82; H124 7.57 2.35 18.74; O125 6.64 2.15 18.62; H126 7.08 2.69 15.91; H127 6.23 3.03 18.60", "the path's end": "Si70 7.08 3.04 12.75; C82 7.00 2.95 14.61; C83 7.06 6.22 15.13; Si85 7.55 5.38 16.77; Si94 5.26 3.05 15.26; Si96 7.97 1.51 15.27; F120 6.30 5.02 17.68; F121 8.43 6.30 17.70; H122 8.88 4.68 14.90; F123 8.35 4.01 16.87; H124 7.62 2.38 19.08; O125 6.67 2.23 19.07; H126 7.49 3.86 14.91; H127 6.31 3.09 18.83"}, "notes_on_the_results": {"doubts": ["It ends on a hexagonally stacked bilayer, which is one of this polytype's two sorts of terrace.", "By the path's end, Si85–H122 parted too. The equation doesn't show that, and the energies include it.", "Another proposed path, which might be lower, came to nothing in DFT. It reacted in another way first."]}, "run_times": ["r²SCAN+rVV10 relaxation in VASP, with the learned potential PET-MAD choosing the steps, 2 runs (120 atoms): 314 to 325 s each on 16 vCPUs (AMD EPYC).", "r²SCAN+rVV10 single point in VASP, after a rough start in RPBE, 19 runs (120 to 127 atoms): 168 to 986 s each on 32 vCPUs (AMD EPYC, Intel Xeon).", "search for the lowest product with the learned potential PET-MAD and D3(BJ), 3 runs (122 to 127 atoms): 263 to 381 s each on 16 vCPUs (AMD EPYC, Intel Xeon).", "r²SCAN+rVV10 relaxation of a molecule in VASP, with the learned potential PET-MAD choosing the steps, 3 runs (2 to 3 atoms): 79 to 112 s each on 8 vCPUs (AMD EPYC).", "r²SCAN+rVV10 single point of a molecule in VASP, after a rough start in RPBE, 3 runs (2 to 3 atoms): 86 to 94 s each on 8 vCPUs (AMD EPYC).", "r²SCAN+rVV10 relaxation in VASP, with the learned potential PET-MAD choosing the steps, 12 runs (122 to 127 atoms): 188 to 3,369 s each on 32 vCPUs (AMD EPYC, Intel Xeon).", "relaxations with the learned potential PET-MAD and D3(BJ) (122 atoms): 279 s on 8 vCPUs (AMD EPYC).", "search for the step's paths with the learned potential PET-MAD and D3(BJ) (127 atoms): 8,811 s on 16 vCPUs (AMD EPYC).", "starts for a second search with the learned potential PET-MAD and D3(BJ) (127 atoms): 247 s on 8 vCPUs (Intel Xeon).", "searches for saddles and their ends with a learned potential, and not DFT (127 atoms): 120 s on one shared H100.", "single points on a second search's paths with the learned potential PET-MAD and D3(BJ) (127 atoms): 122 s on 4 vCPUs (Intel Xeon).", "r²SCAN+rVV10 search for saddles and their ends in VASP, with the learned potential PET-MAD choosing the steps (127 atoms): 9,442 s on 32 vCPUs (Intel Xeon).", "first guesses at the step's saddles with the learned potential PET-MAD and D3(BJ) (124 atoms): 239 s on 16 vCPUs (Intel Xeon).", "relaxations with a learned potential, and not DFT (124 atoms): 43 s on one shared H100.", "checks of the proposed structures with the learned potential PET-MAD and D3(BJ) (124 atoms): 18 s on 8 vCPUs (AMD EPYC).", "rev-vdW-DF2 single point in VASP, after a rough start in RPBE, 9 runs (122 to 127 atoms): 113 to 269 s each on 16 vCPUs (AMD EPYC, Intel Xeon).", "RPBE single point in VASP, after a rough start in RPBE, 9 runs (122 to 127 atoms): 112 to 262 s each on 16 vCPUs (AMD EPYC, Intel Xeon).", "HSE06-D3(BJ) single point in VASP, after a rough start in RPBE, 9 runs (122 to 127 atoms): 209 to 362 s each on 32 vCPUs (AMD EPYC, Intel Xeon).", "rev-vdW-DF2 single point of a molecule in VASP, after a rough start in RPBE, 3 runs (2 to 3 atoms): 34 to 38 s each on 8 vCPUs (AMD EPYC, Intel Xeon).", "RPBE single point of a molecule in VASP, after a rough start in RPBE, 3 runs (2 to 3 atoms): 19 to 20 s each on 8 vCPUs (AMD EPYC, Intel Xeon).", "HSE06-D3(BJ) single point of a molecule in VASP, after a rough start in RPBE, 3 runs (2 to 3 atoms): 25 to 30 s each on 8 vCPUs (AMD EPYC, Intel Xeon).", "r²SCAN+rVV10 force constants by finite differences in VASP, 8 runs (122 to 127 atoms): 2,318 to 4,957 s each on 32 vCPUs (AMD EPYC, Intel Xeon).", "r²SCAN+rVV10 force constants by finite differences in VASP, 3 runs (2 to 3 atoms): 263 to 425 s each on 8 vCPUs (AMD EPYC, Intel Xeon)."]}